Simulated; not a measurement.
{"formula": "BaCu(SeO4)2", "space_group": "P-1", "property": "band gap and magnetic moments under pressure", "method": {"name": "r²SCAN, from cells of slightly less and more volume with the shape and atoms relaxed, at 0 K", "program": "dft", "known_error": "In our tests of r²SCAN on nine mostly stiff crystals without moments, the gap's dE/d ln V was on average 1.0 eV from the measured one and its dE/dP 7 meV per GPa, though a soft crystal's error per GPa can be many times that, and those tests say nothing of a magnet's slopes."}, "notes": ["The remaining notes are on the crystal's structure and ground state.", "r²SCAN can choose the wrong magnetic order, or give one to a crystal that really has none."], "caution": "The crystal's structure or ground state is in some doubt; see the notes after the results.", "structure": {"cell": {"a": 4.929, "b": 5.006, "c": 8.053, "alpha": 87.89, "beta": 72.38, "gamma": 61.92}, "sites": [["Ba", "1a", 0, 0, 0], ["Cu", "1g", 0, 0.5, 0.5], ["Se", "2i", 0.4999, 0.2573, 0.7228], ["O", "2i", 0.1428, 0.75, 0.3378], ["O", "2i", 0.2247, 0.544, 0.6548], ["O", "2i", 0.3653, 0.3299, 0.9395], ["O", "2i", 0.4664, 0.0739, 0.3236]], "relaxed_in": "r²SCAN", "starting_structure": "a calculated one from the Alexandria database"}, "values": {"gap_slope_with_pressure_meV_per_GPa": -52.7, "gap_slope_with_log_volume_eV": 2.41, "least_direct_gap_slope_with_log_volume_eV": 2.46, "log_moment_slope_with_log_volume": 0.05, "hydrostatic_bulk_modulus_GPa": 45.8}, "ground_state": {"method": "r²SCAN", "program": "dft", "energy_above_hull_meV_per_atom": 39, "band_gap_eV": 1.31, "magnetic_order": "antiferromagnetic", "kind_of_order_is_decided_in_this_method": false}, "notes_on_the_results": {"notes": ["With 2% less and more volume (steps of 0.02 in ln V), and the shape and atoms relaxed, in the same magnetic order, the pressure changes by +0.98 and −0.85 GPa, which is a bulk modulus of 45.8 GPa. Each 1% of volume changes a by 0.12%, b by 0.20% and c by 0.59%, and the angles too.", "The r²SCAN gap changes by −47 meV when squeezed and by +49 meV when stretched, so dE/d ln V is 2.41 eV and dE/dP is −52.7 meV per GPa.", "The least direct gap changes by −49 meV when squeezed and by +50 meV when stretched, so its dE/d ln V is 2.46 eV and its dE/dP is −53.6 meV per GPa.", "The integral of the spin density's size, which is 0.09 μB per atom, changes by −0.10% when squeezed and by +0.10% when stretched, so d ln m/d ln V is 0.05.", "The remaining notes are on the crystal's structure and ground state.", "The crystal's relaxation began in space group R-3 with 12 atoms in the primitive cell, and didn't keep that symmetry.", "The magnetic order is undecided, since the lowest states are too close to rank with confidence.", "The gap depends on the order: in r²SCAN and on the same k-points, another state, with a net moment of 1.0 μB per formula unit, has a gap that is 0.13 eV narrower.", "Without a U, the gap in r²SCAN of a compound with moments on an open d shell can be several times too narrow."]}, "run_times": {"this_property": ["r²SCAN relaxation in a fixed cell, 9 runs (24 atoms, 128 k-points, spin-polarised): from 20 s (1 step) to 81 s (6 steps) on 16 vCPUs (AMD EPYC), summing to 9.2 min.", "r²SCAN single point with band energies, 3 runs (24 atoms, 128 k-points, spin-polarised): from 39 s (bands at 70 k-points) to 48 s (bands at 85 k-points) on 16 vCPUs (AMD EPYC), summing to 2.2 min.", "Together these used 3.1 vCPU-hours."]}}